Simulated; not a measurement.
{"formula": "BaPbOS", "space_group": "Pca2_1", "property": "Bader charges", "method": {"name": "r²SCAN+rVV10, with Bader's analysis of the density", "program": "our DFT code", "known_error": "In our tests on over 100 crystals, our DFT code's and VASP's mean charges of an element differed by 0.01 e in the median, and by about 0.3 e at most, in perchlorates, where our DFT code's match a calculation with all the electrons."}, "notes": ["A Bader charge is not an oxidation state: in a salt it's usually smaller, and in an alloy it also counts how the atoms share the space.", "Our own script averages the atoms' charges, and gives any maximum of the density on a bond between two like atoms of a non-metal or metalloid to those atoms.", "The values leave out spin–orbit coupling.", "The remaining notes are on the crystal's structure and ground state.", "The gap in r²SCAN+rVV10 is typically 20 to 30% too narrow, by our tests.", "With spin–orbit coupling a gap in r²SCAN+rVV10 is usually too narrow, so it needn't be nearer the real one than the gap without."], "structure": {"cell": {"a": 7.507, "b": 7.658, "c": 7.326}, "sites": [["Ba", "4a", 0.079, 0.1028, 0], ["Pb", "4a", 0.049, 0.6043, 0.0828], ["O", "4a", 0.1166, 0.1749, 0.6363], ["S", "4a", 0.2091, 0.7626, 0.7986]], "relaxed_in": "r²SCAN+rVV10", "starting_structure": "a calculated one from the Open Quantum Materials Database"}, "values": {"mean_charges_e": {"Ba": 1.52, "Pb": 0.96, "O": -1.32, "S": -1.16}, "mean_basin_volumes_Å3": {"Ba": 26.6, "Pb": 30.4, "O": 18.2, "S": 30.1}}, "ground_state": {"method": "r²SCAN+rVV10", "program": "our DFT code", "energy_above_hull_meV_per_atom": 73, "magnetic_order": "none"}, "run_times": {"this_property": ["Our DFT code, r²SCAN+rVV10 single point with Bader charges (16 atoms, 96 k-points): 24 s on 16 vCPUs (Intel Xeon)."]}}